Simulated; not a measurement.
{"formula": "Ba4AgSb3O12", "space_group": "Im-3m", "property": "lattice thermal conductivity", "of": {"temperature_K": 600}, "method": {"name": "the phonons' Boltzmann equation with three-phonon, four-phonon and isotope scattering, and wave-like tunnelling between branches, on forces from r²SCAN", "program": "The DFT code, phono3py 4.13 and FourPhonon 1.3, with our own scripts for the force constants", "known_error": "In our tests near 300 K, some in PBEsol, crystals that were too anharmonic for this method or had imaginary modes came out at 0.3 to 4 times the measured value."}, "notes": ["The crystal is taken as perfectly ordered, and any mixing of its elements on one kind of site, as in a solid solution, would usually lower the conductivity, and greatly if their masses differ widely.", "An element's sites are numbered in the order in which the structure lists them.", "Wavevectors q are in the reciprocal axes of the conventional cell.", "The values leave out spin–orbit coupling.", "The remaining notes are on the crystal's structure and ground state.", "r²SCAN puts Cu's and Ag's filled d levels too high, so such a compound's gap is typically 0.8 to 1.5 eV too narrow, and can close."], "caution": "Some of these results are doubtful; see the notes after them.", "values": {"conductivity_W_per_m_K": null}, "structure": {"cell": {"a": 8.362}, "sites": [["Ag", "2a", 0, 0, 0], ["Ba", "8c", 0.25, 0.25, 0.25], ["Sb", "6b", 0, 0.5, 0.5], ["O", "12d", 0.25, 0, 0.5], ["O", "12e", 0.2739, 0, 0]], "relaxed_in": "r²SCAN", "starting_structure": "a calculated one from the Alexandria database"}, "ground_state": {"method": "r²SCAN", "program": "dft", "energy_above_hull_meV_per_atom": 0, "magnetic_order": "none"}, "notes_on_the_results": {"notes": ["The conductivity isn't settled, since at 600 K the calculated widths of its phonons are on average 14.6% of their frequencies, and we trust this perturbation theory only up to 8%. Without four-phonon scattering, whose calculated rates are unsure once they are so high, the mean width would be 7.9%. The fitted force constants give no imaginary phonon.", "The solution itself came to 1.11 W/(m K), as a mean over directions. That and the figures below may be far off, and count as no values. In our tests, crystals that were too anharmonic mostly came out at 0.4 to 0.9 times their measured conductivities, but CuI at 4 times. The force constants were fitted to the forces in 34 randomly displaced supercells, with Born charges found by perturbation theory with r²SCAN.", "The heat capacity is 2.69 MJ/(m³ K). In displacements as large as classical thermal motion's, the cubic forces are 26% of the harmonic ones. The strongest bonds set that figure, which says little of a loosely held atom. Over all the modes, most of which carry little heat, the phonons' widths are on average 14.6% of their frequencies, and would be 7.9% without four-phonon scattering. Four-phonon collisions make 31% of the scattering of those that carry the heat.", "Half of the heat is carried by phonons below 79 cm⁻¹, and nine tenths below 325, in a spectrum that reaches 758 and whose widest gap runs from 628 to 672. Half is carried by free paths of over 0.71 nm, in modes that hold 3.7% of the heat capacity. Half is carried by phonons that are faster than 2.3 km/s, and half by those that live longer than 0.42 ps. These medians follow whichever modes still carry the heat, so more scattering can raise them.", "By frequency, in steps of 50 cm⁻¹ from zero, the shares of the heat are 37, 17, 16, 8, 4, 4, 4, 3, 0 and 1%, with 5% above 500. By branch, counted from the lowest at each wavevector, the first 6 carry 14, 18, 14, 2, 1 and 1%, and the other 54 together 49%.", "These are the 8 modes with the largest shares of the heat on this mesh of 343 wavevectors, each with its number of equivalent wavevectors, its frequency, speed and lifetime, and their joint share: branch 3 at q = (1/7, 1/7, 0), ×12, 43 cm⁻¹, 5.1 km/s, 2.2 ps, 11.2%; branch 2 at q = (1/7, 1/7, 0), ×12, 25 cm⁻¹, 2.9 km/s, 4.0 ps, 6.7%; branch 1 at q = (1/7, 1/7, 0), ×12, 23 cm⁻¹, 2.7 km/s, 4.2 ps, 6.2%; branch 2 at q = (2/7, 1/7, 1/7), ×24, 40 cm⁻¹, 2.5 km/s, 1.6 ps, 3.0%; branch 1 at q = (2/7, 1/7, 1/7), ×24, 40 cm⁻¹, 2.5 km/s, 1.3 ps, 2.4%; branch 3 at q = (2/7, 0, 0), ×6, 61 cm⁻¹, 4.8 km/s, 1.1 ps, 2.1%; branch 2 at q = (3/7, 2/7, 1/7), ×48, 57 cm⁻¹, 2.0 km/s, 0.91 ps, 1.9%; branch 2 at q = (3/7, 1/7, 0), ×24, 49 cm⁻¹, 2.2 km/s, 1.2 ps, 1.5%. The modes nearest Γ also stand for the longer waves that the mesh misses, so their shares, and those of the lowest frequencies, depend on the mesh. The four-phonon rates are sampled at random, so the lifetime and share of a mode that is scattered mostly that way can be far off.", "It would be 27% higher without four-phonon scattering, 1% higher with one isotope of each element, and the same by relaxation times, which treat every collision as resisting the flow. Tunnelling between modes gives 59% of it, or 0.66 W/(m K), which is left out of the shares of the heat above. Our own correction for the longest sound waves, which phono3py's mesh samples poorly, gives 5% of the conductivity. In grains of 100 nm, whose walls scatter every phonon, it is 1.09 W/(m K), or 98% as much. That includes 0.66 W/(m K) of tunnelling, which was calculated again with the walls' scattering added to the modes' widths. Of the heat in those grains, tunnelling aside, half is carried below 92 cm⁻¹ and nine tenths below 334, and the lowest three branches carry 45%. Tunnelling isn't calculated again for the mean values without four-phonon scattering and with one isotope of each element, but is held at 0.66 W/(m K).", "By the fitted force constants, the lowest optical mode at Γ is 59 cm⁻¹, with 100% of its kinetic energy on Ba; and the lowest mode of the waves that double the cell, at H, is 18 cm⁻¹, with 97% of its kinetic energy on O (53% on O1 and 44% on O2). Under 40 cm⁻¹ the fit can be off by tens of cm⁻¹, and can hide a weak instability. A mode can be low because its atoms are heavy, so these shares needn't show which atom is held most loosely.", "At 600 K its phonons are strongly damped. Heat then also shifts their frequencies, which is left out, and can change the value by a third or more.", "A separate calculation of its harmonic spectrum, by frozen waves, found no imaginary mode at its own wavevectors."]}, "run_times": {"this_property": ["Drawing of randomly displaced supercells: 1 s on 4 vCPUs (AMD EPYC).", "r²SCAN single point, 38 runs: from 17 s (60 atoms, 18 k-points) to 2.5 min (100 atoms, 50 k-points) on 16 vCPUs (AMD EPYC), summing to 29 min.", "r²SCAN DFPT permittivity and Born charges with their ground state (20 atoms, 5×5×5 k-mesh, further k-points of its own for the field's response): 39 s on 16 vCPUs (AMD EPYC).", "phono3py and FourPhonon, phonon Boltzmann transport with three-phonon scattering and randomly sampled four-phonon processes, after a fit of force constants to given forces (20 atoms, 343 three-phonon q-points): 79 s on 16 vCPUs (AMD EPYC).", "Together these used 8.2 vCPU-hours."]}}